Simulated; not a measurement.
{"formula": "MgCo5Zn7", "space_group": "Imm2", "property": "magnetic moments under pressure", "method": {"name": "r²SCAN, from cells of slightly less and more volume with the shape and atoms relaxed, at 0 K", "program": "dft", "known_error": "In our tests of r²SCAN on three strongly magnetic metals, the net moment's fall with pressure was within 12% of the measured one in two of them, but three times too small in YFe₂, and in 29 crystals whose d ln m/d ln V was 1 or more, another meta-GGA found no magnetic order in half, and typically differed by a factor of two in the rest."}, "notes": ["The remaining notes are on the crystal's structure and ground state.", "r²SCAN puts the magnetic metals Cr, Fe and Co too low in energy beside many of their compounds, so one that has been made can seem unstable, most of all where that element is among its competing phases.", "r²SCAN can give a metal moments that are too large, or that the real one lacks, and can choose the wrong order."], "values": {"log_moment_slope_with_log_volume": 0.61, "hydrostatic_bulk_modulus_GPa": 116}, "structure": {"cell": {"a": 4.872, "b": 8.415, "c": 8.499}, "sites": [["Mg", "2a", 0, 0, 0], ["Co", "2b", 0, 0.5, 0.2898], ["Co", "8e", 0.2452, 0.2441, 0.7808], ["Zn", "2a", 0, 0, 0.3395], ["Zn", "2a", 0, 0, 0.6813], ["Zn", "2b", 0, 0.5, 0.7561], ["Zn", "4d", 0, 0.2944, 0.527], ["Zn", "4d", 0, 0.3371, 0.0317]], "relaxed_in": "r²SCAN", "starting_structure": "a calculated one from the Alexandria database"}, "ground_state": {"method": "r²SCAN", "program": "dft", "energy_above_hull_meV_per_atom": 45, "magnetic_order": "ferromagnetic"}, "notes_on_the_results": {"notes": ["With 2% less and more volume (steps of 0.02 in ln V), and the shape and atoms relaxed, in the same magnetic order, the pressure changes by +2.44 and −2.20 GPa, which is a bulk modulus of 116 GPa. Each 1% of volume changes a by 0.32%, b by 0.31% and c by 0.37%.", "The integral of the spin density's size, which is 0.70 μB per atom, changes by −1.24% when squeezed and by +1.19% when stretched, so d ln m/d ln V is 0.61. The net moment changes by −0.042 and +0.035 μB per formula unit."]}, "run_times": {"this_property": ["r²SCAN relaxation in a fixed cell, 6 runs (13 atoms, 500 k-points, spin-polarised): from 71 s (3 steps) to 2.9 min (4 steps) on 16 vCPUs (Intel Xeon), summing to 10 min."]}}